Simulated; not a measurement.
{"material": "amorphous Si₃₇Te₄₀Se₂₃", "nominal_atomic_percent": {"Se": 23.0, "Si": 37.0, "Te": 40.0}, "how_its_cells_were_made": "A learned potential (a NEP) cooled 6 melts of about 100 atoms (starting temperature 1200 K) at 0.7 K/ps, under 0.3 GPa, and another, PET-MAD, annealed them. VASP, in r²SCAN+rVV10 without spin, then relaxed each glass's atoms and volume at 0 K. The melts were cooled under a load, which was chosen to bring six trial glasses near their measured densities. So fast a quench leaves more disorder than a real glass has, and the composition may really crystallise or unmix.", "cell": "Number 2 of 6. One cell's values scatter about the glass's.", "atoms_in_the_cell": {"Se": 23, "Si": 37, "Te": 40}, "structure": {"method": "A learned potential's quench, last relaxed in r²SCAN+rVV10 by our DFT code.", "cubic_cell_side_angstrom": 14.875, "positions_angstrom": {"Se": [[10.31, 12.16, 10.35], [2.51, 3.32, 4.45], [12.59, 6.38, 10.68], [1.5, 10.24, 8.92], [6.3, 10.76, 2.71], [1.35, 9.55, 5.25], [3.73, 0.49, 12.32], [4.46, 5.67, 10.76], [13.72, 3.37, 8.37], [7.17, 2.17, 14.87], [9.11, 7.56, 9.61], [8.85, 14.79, 12.71], [10.39, 4.27, 8.35], [1.09, 6.41, 10.11], [6.05, 5.66, 13.85], [10.04, 8.02, 12.85], [4.54, 8.96, 10.35], [12.3, 0.15, 11.71], [7.01, 11.64, 11.75], [9.68, 0.92, 9.13], [13.65, 3.75, 4.48], [9.9, 10.51, 3.56], [5.33, 9.61, 14.17]], "Si": [[14.02, 13.53, 11.62], [13.66, 11.88, 6.72], [3.79, 9.23, 12.51], [8.84, 13.67, 9.41], [10.04, 9.27, 1.56], [11.21, 12.38, 14.23], [13.55, 0.14, 0.84], [8.97, 6.02, 7.92], [0.69, 4.06, 3.17], [3.52, 10.93, 9.75], [11.89, 10.09, 4.58], [12.22, 8.42, 1.42], [4.95, 12.53, 2.2], [2.91, 5.47, 9.07], [2.45, 5.87, 11.85], [9.21, 0.53, 6.93], [2.86, 11.04, 4.42], [7.35, 13.85, 11.22], [5.96, 6.38, 3.59], [0.73, 2.29, 1.67], [1.95, 4.32, 6.4], [13.34, 11.4, 14.01], [10.36, 6.49, 11.19], [9.97, 6.12, 14.14], [5.89, 3.4, 13.41], [4.84, 9.75, 4.2], [7.67, 3.79, 1.56], [14.46, 4.5, 6.48], [10.66, 13.46, 12.2], [6.8, 6.91, 5.76], [7.92, 5.81, 0.4], [12.44, 5.25, 8.7], [3.65, 2.5, 13.53], [5.42, 11.71, 13.32], [1.01, 11.16, 6.86], [5.55, 0.53, 10.92], [9.08, 1.39, 4.07]], "Te": [[12.16, 6.0, 0.53], [0.69, 14.3, 9.76], [13.77, 2.44, 14.81], [2.98, 11.71, 12.2], [5.73, 13.57, 0.05], [9.34, 6.94, 5.62], [2.69, 3.03, 8.44], [3.15, 6.53, 6.81], [8.41, 12.99, 7.03], [13.35, 12.14, 4.25], [4.65, 14.87, 8.6], [11.81, 10.2, 7.14], [1.6, 3.66, 12.62], [9.91, 3.18, 2.52], [12.82, 7.88, 3.8], [5.71, 3.91, 3.16], [0.01, 0.19, 2.93], [7.86, 7.53, 2.22], [2.38, 7.55, 13.7], [5.97, 9.24, 6.4], [3.05, 1.53, 0.92], [11.17, 0.82, 5.37], [6.53, 5.37, 7.76], [7.56, 2.15, 5.93], [11.21, 14.18, 1.11], [5.44, 14.44, 3.8], [13.54, 6.78, 7.06], [0.08, 13.44, 14.1], [13.48, 14.14, 7.92], [8.15, 14.02, 3.27], [0.8, 6.04, 1.81], [9.8, 4.32, 12.33], [14.32, 9.74, 0.69], [13.6, 11.03, 11.5], [6.69, 2.76, 11.04], [2.42, 13.02, 5.93], [9.25, 10.95, 14.7], [3.79, 7.64, 3.22], [5.3, 12.2, 8.46], [2.55, 11.83, 2.03]]}}, "density": {"method": "The volume that VASP's r²SCAN+rVV10 gave after the learned potential's quench.", "known_error": "It was about 4% under the measured density in 32 chalcogenide glasses and films.", "g_per_cm3": 4.02}, "thermal_conductivity": {"method": "Calculated by the harmonic theory of Allen and Feldman, in r²SCAN+rVV10 without spin, by our plane-wave PAW DFT code. That relaxed the cell's atoms again at its volume, to 0.003 eV/Å, and found its force constants by perturbation theory, at 300 eV and Γ. They were interpolated to 4×4×4 wavevectors. The long-ranged forces of the Born charges are left out in this cell, where the filled and empty levels at that k-point, which may be a defect's, lie within 0.5 eV, and the levels there are smeared by 0.05 eV. A mode's diffusivity sums its couplings to the others by the heat flux, and we gave that sum's delta function a Gaussian's standard deviation of 0.41 meV, which is four spacings of the lower half of the modes. The modes have Bose–Einstein statistics, and the structure is frozen at every temperature. Anharmonicity, the long free paths of sound waves, any electrons' heat and a film's interfaces are left out.", "known_error": "It usually reads low, and it failed its check on changes. For about 35 chalcogenide glasses and films at room temperature, it gave a median of about 0.75 of the measured value, and 0.6 to 1.15 for eight in ten. Most bulk selenides read about 0.7, as did Ge₂Sb₂Te₅, the best-measured film, while one laboratory's films and two Te-rich glasses mostly read high. It followed the changes among bulk Ge–Ga–Se glasses, but among like tellurides it did worse than assuming none. Other temperatures are unchecked, and many such glasses soften or crystallise below 600 K.", "at_300_k_w_per_m_k": 0.137, "along_x_y_and_z_at_300_k_w_per_m_k": [0.123, 0.119, 0.168], "by_temperature_w_per_m_k": {"100 K": 0.121, "150 K": 0.129, "200 K": 0.133, "250 K": 0.135, "300 K": 0.137, "400 K": 0.138, "500 K": 0.139, "600 K": 0.14}}, "run_times": ["r²SCAN+rVV10 relaxation, perturbation theory and Allen–Feldman sums in our DFT code (100 atoms): 793 s on 16 vCPUs (AMD EPYC)."]}